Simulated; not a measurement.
{"formula": "C12H11NO3", "space_group": "P-1", "property": "orbital make-up of the electronic states", "method": {"name": "r²SCAN+rVV10, with Löwdin's projections of the states", "program": "our DFT code", "known_error": "In our tests on 61 crystals, our DFT code and VASP agreed within 0.05 eV on a centre and 1 point on a share nine times in ten, but another choice of orbitals often changes a share by 10 to 60% of itself, and typically moves a centre by 0.1 eV, or by 0.3 for an early metal's d and 0.7 for a metal's p."}, "notes": ["Our DFT code projects the states on free atoms' orbitals, made orthogonal by Löwdin's method, and our own script averages over energy, so counts and shares are approximate.", "A shell's centre is the mean energy of the middle 80% of its filled states, over all its element's atoms, and its marks are the means around their 10% and 90% points. Its count includes its share of the bonds, so a formally empty shell has one too.", "Energies are from the valence-band top, and states are counted down to −12 eV. A shell may have gaps between its marks, so its centre is a mean and needn't be a level. Weight in a distant band can pull a mark far out, and the centre too.", "The shares of the highest filled and the lowest empty state are means over any states that are degenerate with them. Those within 0.3 eV can differ, since a flatter band nearby can outweigh that state.", "The rest of the states lies in shells that aren't named, such as most elements' outer s, or in no orbital, as between the atoms.", "The remaining notes are on the crystal's structure and ground state.", "In a crystal of molecules, the gap in r²SCAN+rVV10 was typically 35 to 45% narrower than by G₀W₀ in our tests."], "caution": "Some of these results are doubtful; see the notes after them.", "structure": {"cell": {"a": 6.503, "b": 6.978, "c": 11.154, "alpha": 102.86, "beta": 98.59, "gamma": 101.73}, "sites": [["C", "2i", 0.0312, 0.0602, 0.3624], ["C", "2i", 0.0524, 0.4887, 0.2869], ["C", "2i", 0.0588, 0.0606, 0.7581], ["C", "2i", 0.071, 0.7136, 0.9351], ["C", "2i", 0.0725, 0.8959, 0.1555], ["C", "2i", 0.0951, 0.4124, 0.1709], ["C", "2i", 0.2199, 0.6058, 0.3982], ["C", "2i", 0.2518, 0.1383, 0.4007], ["C", "2i", 0.2586, 0.3029, 0.001], ["C", "2i", 0.2955, 0.9744, 0.1937], ["C", "2i", 0.2999, 0.4303, 0.1352], ["C", "2i", 0.3821, 0.0941, 0.3153], ["H", "2i", 0.0732, 0.9079, 0.5726], ["H", "2i", 0.1709, 0.5786, 0.4834], ["H", "2i", 0.2306, 0.1225, 0.784], ["H", "2i", 0.2425, 0.7676, 0.4033], ["H", "2i", 0.2464, 0.6095, 0.7766], ["H", "2i", 0.32, 0.3946, 0.9402], ["H", "2i", 0.3195, 0.2312, 0.4957], ["H", "2i", 0.3399, 0.1796, 0.9968], ["H", "2i", 0.3717, 0.5675, 0.389], ["H", "2i", 0.3986, 0.9416, 0.1285], ["H", "2i", 0.4453, 0.8462, 0.6571], ["O", "2i", 0.1454, 0.5395, 0.695], ["O", "2i", 0.2656, 0.7579, 0.9349], ["O", "2i", 0.4782, 0.5278, 0.1956], ["N", "2i", 0.0252, 0.2253, 0.9656]], "relaxed_in": "r²SCAN+rVV10", "starting_structure": "a measured one from the Crystallography Open Database"}, "values": {"filled_shells": {"C 2p": {"electrons_per_atom": 2.7, "centre_eV": -5.18, "lower_mark_eV": -9.4, "upper_mark_eV": -1.2}, "H 1s": {"electrons_per_atom": 0.6, "centre_eV": -5.82, "lower_mark_eV": -10.0, "upper_mark_eV": -3.3}, "O 2p": {"electrons_per_atom": 4.6, "centre_eV": -4.14, "lower_mark_eV": -8.4, "upper_mark_eV": -0.8}, "N 2p": {"electrons_per_atom": 3.3, "centre_eV": -5.5, "lower_mark_eV": -10.3, "upper_mark_eV": -0.4}}, "shares_within_0.3_eV_of_the_valence_band_top_percent": {"C 2p": 59, "N 2p": 23, "O 2p": 14, "H 1s": 3, "the rest": 1}, "shares_within_0.3_eV_of_the_conduction_band_bottom_percent": {"C 2p": 66, "O 2p": 23, "H 1s": 6, "N 2p": 1, "the rest": 4}, "shares_of_the_highest_filled_state_percent": {"C 2p": 61, "N 2p": 25, "O 2p": 11, "H 1s": 3, "the rest": 1}, "shares_of_the_lowest_empty_state_percent": {"C 2p": 65, "O 2p": 22, "H 1s": 7, "N 2p": 2, "the rest": 3}}, "ground_state": {"method": "r²SCAN+rVV10", "program": "our DFT code", "energy_above_hull_meV_per_atom": 188, "magnetic_order": "none"}, "notes_on_the_results": {"notes": ["What a shell has below the lowest energy that is counted, as in the 2s bands of N, O and F, is left out, so its count can be short. That limit may run through a band here, so the marks and centres of N 2p may depend on it."]}, "run_times": {"this_property": ["Our DFT code, r²SCAN+rVV10 single point with density of states (54 atoms, 48 k-points, 486-point k-mesh for the density of states): 1.7 min on 16 vCPUs (AMD EPYC)."]}}